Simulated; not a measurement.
{"formula": "YPdSn2", "space_group": "P4/nmm", "property": "plasma frequency and Fermi velocity", "method": {"name": "r²SCAN", "program": "The DFT code and BoltzTraP2 26.3.1", "known_error": "In our tests on 28 metals, its plasma frequencies missed the measured ones by 13% in the median and were mostly too high, most of all in the magnets Fe and FeSn, at 1.7 and 2.6 times the measured."}, "notes": ["BoltzTraP2 interpolated the bands from 1792 irreducible k-points. The sums over the Fermi surface are at 300 K, without spin–orbit coupling. The plasma frequency is Drude's, unscreened. All electrons are taken to have one mean free path λ, which isn't calculated. Correlations that make electrons heavier are left out."], "caution": "The crystal's structure or ground state is in some doubt; see the notes after the results.", "values": {"plasma_frequency_eV": 5.23, "rms_fermi_velocity_1e5_m_per_s": 7.27, "resistivity_times_mean_free_path_1e-16_ohm_m2": 13.8, "lowest_plasma_frequency_eV": 4.12, "highest_plasma_frequency_eV": 5.7, "resistivity_times_mean_free_path_along_best_axis_1e-16_ohm_m2": 11.8, "resistivity_times_mean_free_path_along_worst_axis_1e-16_ohm_m2": 21.2}, "structure": {"origin_choice": 2, "cell": {"a": 4.421, "c": 9.461}, "sites": [["Y", "2c", 0.25, 0.25, 0.2352], ["Pd", "2a", 0.75, 0.25, 0], ["Sn", "2b", 0.75, 0.25, 0.5], ["Sn", "2c", 0.25, 0.25, 0.8315]], "relaxed_in": "r²SCAN", "starting_structure": "a calculated one from the Alexandria database"}, "ground_state": {"method": "r²SCAN", "program": "dft", "energy_above_hull_meV_per_atom": 54, "magnetic_order": "none"}, "notes_on_the_results": {"notes": ["The plasma frequency is 5.70 eV in the ab plane and 4.12 along c, with a root mean square of 5.23. On their own k-mesh, these sums have 0.46 states per eV and atom at the Fermi level.", "The resistivity times λ is 11.8 × 10⁻¹⁶ Ω m² in the ab plane and 21.2 along c, with a harmonic mean of 13.8.", "The remaining notes are on the crystal's structure and ground state.", "The crystal lies 54 meV per atom above another structure of this formula, one from Alexandria in space group Pnma."]}, "run_times": {"this_property": ["r²SCAN single point with band energies (8 atoms, 294 k-points, bands at 50 k-points): 25 s on 4 vCPUs (Intel Xeon).", "r²SCAN single point with band energies, 8 runs (8 atoms, 294 k-points): from 12 s (bands at 320 k-points) to 37 s (bands at 1,792 k-points) on 16 vCPUs (Intel Xeon), summing to 2.4 min.", "BoltzTraP2, band interpolation and Boltzmann transport, 5 runs (8 atoms, 8 bands): from 6 s (50 irreducible k-points) to 25 s (1,792 irreducible k-points) on 4 vCPUs (Intel Xeon), summing to 55 s.", "Together these used 44 vCPU-minutes."]}}